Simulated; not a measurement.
{"formula": "MoN2", "space_group": "P6_3/mmc", "property": "point defect", "of": {"defect": "S on N's site"}, "method": {"name": "r²SCAN supercell at one k-point, searched from several starting structures in PBEsol, corrected for its size, and set against HSE06's band edges", "program": "VASP 6.6.1, with our DFT code for the band edges and the permittivity, and pydefect 0.10.1 for the correction"}, "notes": ["Charges from +3 to −1 were calculated, in a supercell of 72 atoms whose images lie 9.7 Å apart. There, at one mean-value k-point, away from Γ, VASP relaxed twelve defect structures with PBEsol, and then, with r²SCAN, the best at each charge that the defect held. A relaxation stops, often at its first step in the second functional, once it is predicted to gain under 4 meV more in the first or 8 meV in the second, and that gain is counted. One that runs out of steps may have up to 50 meV left. The size correction (after Kumagai and Oba) uses a static permittivity of 13.0 to 17.4 by axis.", "Only the nearest neighbours are listed, so longer bonds may be left out.", "The remaining notes are on the crystal's structure and ground state.", "The gap in r²SCAN is typically 20 to 30% too narrow, by our tests."], "caution": "Some of these results are doubtful; see the notes after them.", "values": {"host_band_gap_eV": 1.58, "stable_charges": [1, 0], "transition_levels": [{"charges": "+1/0", "above_valence_band_eV": 1.52, "below_conduction_band_eV": 0.05, "kind": "shallow donor"}], "formation_energy_with_fermi_level_at_valence_band_top_eV": {"+1": 2.37, "0": 3.89}, "formation_energy_with_fermi_level_in_mid_gap_eV": 3.15, "growth_for_these_energies": {"chemical_potentials_from_elements_at_0_K_eV": {"S": -0.81, "N": 0.0}, "in_equilibrium_with": ["the phases into which the crystal would decompose, in its place", "solid Mo₅N₆ (structure by analogy)", "solid MoS₂ from the Materials Project"]}}, "structure": {"cell": {"a": 2.912, "c": 7.715}, "sites": [["Mo", "2c", "1/3", "2/3", 0.25], ["N", "4e", 0, 0, 0.0893]], "relaxed_in": "r²SCAN", "starting_structure": "a calculated one from the Open Quantum Materials Database"}, "ground_state": {"method": "r²SCAN", "program": "our DFT code", "energy_above_hull_meV_per_atom": 32, "magnetic_order": "none"}, "notes_on_the_results": {"notes": ["Aligned by the mean electrostatic potential, HSE06's valence-band top lies 0.30 eV below r²SCAN's, and its conduction-band bottom 0.06 eV above r²SCAN's, whose gap is 1.23 eV with the supercell's settings. Unless it is said below, a deep level stays put while those edges move, so its depth changes by that edge's shift.", "The level (+1/0) is shallow: no deeper state of its electron was found by a search that began in PBEsol, and a hydrogen-like model with a calculated band mass of 0.98 free-electron masses binds it by roughly 0.054 eV.", "At a charge of +1, it has 1 N at 1.54 Å, where N had 1 N at 1.38 Å.", "By these energies the crystal can't form from N₂ at 1000 K and 1 bar (−1.03 eV for N), so, of the growths that its competing phases allow, the one that needs the least of that gas is taken, whether or not it is the best. These energies put the crystal 27 meV per atom above its competing phases of other formulas, which is within the functional's error, so it is taken as level with them, which narrows the chemical potentials' range or fixes them.", "At a charge of −1 the extra electrons spread widely from each of the search's usual starting structures that settled in PBEsol, whose conduction band lies too low. So two distorted starting structures were relaxed again at a k-point where that band lies 0.10 eV higher. None gave a settled structure with those electrons localised in the gap. A DX centre isn't ruled out."], "on_the_method": {"known_error": "Twenty donors' levels were 0.15 eV from measured ones on average, but the seven deeper than 0.1 eV were 0.4 off and the worst 1.4; formation energies were 0.5 eV off for Schottky and Frenkel pairs, nearly all in halides, and a like calculation of neutral oxygen vacancies was 0.8 eV off."}}, "run_times": {"this_property": ["Our DFT code, r²SCAN single point (6 atoms, 192 k-points): 5 s on 4 vCPUs (AMD EPYC).", "Our DFT code, HSE06 single point (6 atoms, 324 k-points): 10 s on 16 vCPUs (AMD EPYC).", "Our DFT code, r²SCAN single point with band energies (6 atoms, 400 k-points, bands at 4 k-points): 5 s on 4 vCPUs (AMD EPYC).", "Our DFT code, r²SCAN DFPT Γ-point phonons, permittivity and Born charges with their ground state (6 atoms, 484 k-points, further k-points of its own for the field's response): 13 s on 16 vCPUs (AMD EPYC).", "pydefect, finite-size charge corrections, 11 runs: 2 s each on 4 vCPUs (Intel Xeon), summing to 22 s.", "Its runs, timed or not, include those on the perfect crystal, and any on an element, but not those behind its hull of competing phases."]}}